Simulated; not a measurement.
{"formula": "Nb2PdS6", "space_group": "C2/m", "property": "dilute substitutional solute", "of": {"solute": "Cu"}, "method": {"name": "r²SCAN+rVV10 supercell, relaxed in a fixed cell and corrected for its strain", "program": "dft", "known_error": "In pure non-magnetic metals, plain r²SCAN missed 22 measured heats of solution by 0.13 eV on average and up to 0.5, 32 changes of volume by 0.6 Å³ and up to 3.8, with transition metals' the worst, and 18 bindings with a vacancy by 0.07 eV and up to 0.2, and all three heats at saturation were 0.3 to 0.7 eV too high; no compound was checked."}, "notes": ["One atom of Cu took the place of one of Pd or S or Nb in a supercell of 54 atoms that repeats every 9.8 Å, and the atoms were relaxed in the fixed cell. Each of five unlike sites was calculated.", "An element's sites are numbered in the order in which the structure lists them."], "caution": "Some of these results are doubtful; see the notes after them.", "structure": {"cell": {"a": 11.886, "b": 3.28, "c": 9.978, "beta": 115.8}, "sites": [["Pd", "2a", 0, 0, 0], ["Nb", "4i", 0.3157, 0, 0.7076], ["S", "4i", 0.0114, 0, 0.2402], ["S", "4i", 0.2174, 0, 0.1263], ["S", "4i", 0.34, 0, 0.4596]], "relaxed_in": "r²SCAN+rVV10", "starting_structure": "a calculated one from the Materials Project"}, "values": {"replaces": "Pd", "heat_of_solution_from_its_element_eV": 0.07, "chemical_potential_of_the_replaced_atom_for_that_heat_from_its_element_eV": -0.91, "heat_of_solution_at_saturation_eV": 0.66, "change_of_volume_Å3_per_solute_atom": -1.5, "solute_moment_μB": 0.1}, "ground_state": {"method": "r²SCAN+rVV10", "program": "dft", "energy_above_hull_meV_per_atom": 0, "magnetic_order": "none"}, "notes_on_the_results": {"notes": ["Its heat of solution on Pd is 0.07 eV, counted from fcc Cu (space group Fm-3m). That is for the growth of the host that favours the solute most, with a chemical potential, counted from the element at 0 K, of −0.91 eV for Pd, in equilibrium with solid NbS₃ from the Materials Project. The heat would be 1.24 eV on S3, 1.54 eV on Nb, 1.72 eV on S2 and 2.12 eV on S1, in the growth that favours each. So those differences needn't be site preferences. The Cu prefers the site of Pd to that of S3 by 1.42 eV where the host is grown poorest in Pd or Nb, and the site of Pd to that of S3 by 0.91 eV where it is poorest in S. At saturation the heat on Pd is 0.66 eV, with chemical potentials, counted from the elements at 0 K, of −0.58 eV for Cu and −0.91 eV for Pd, in equilibrium with solid NbS₃ from the Materials Project and solid CuNbS₃ (structure by analogy). That heat depends on how stable solid CuNbS₃ really is, for which only a predicted structure was used. The higher the heat at saturation, the less dissolves.", "With the Cu on Pd, relaxing moves the nearest atoms: 4 S by 0.07 Å inwards. The Cu stays on the site, and as nearest neighbours has 4 S at 2.25 to 2.28 Å. By the cell's stress and the host's bulk modulus, each atom of Cu would shrink the crystal by 1.5 Å³, or 8% of a mean atom's volume. The Cu has a moment of 0.14 μB. A real solute's may fluctuate or be screened, which this calculation can't show, and its size and heat depend on it. The cell has a net moment of 0.49 μB, along the solute's.", "On S3 the Cu would change the volume by +1.4 Å³, ends 2.72 Å off the site, has next to no moment, and has 4 S at 2.20 to 2.41 Å. On S2 it would change the volume by −3.2 Å³, ends 2.02 Å off the site, has next to no moment, and has 3 S at 2.20 to 2.43 Å and 1 Pd at 2.53 Å. On S1 it would change the volume by −5.0 Å³, has next to no moment, and has 1 Pd at 2.59 Å, 2 Nb at 2.72 Å and 2 S at 2.88 Å.", "With the Cu on Nb, a check fails. Of the 35 atoms over 5.0 Å away, it moves 1 by more than the 0.5 Å that is allowed. The largest such move is S's 0.59 Å, so the supercell may be too small for it, or the crystal unstable. That bears only on a much dearer site's figure.", "No site between the atoms was calculated. Each cell was relaxed again after the Cu had been pushed 0.3 Å off its place, so that no symmetry could hold it. That lowered the cell's energy by 0.17 eV for the lone Cu on Nb and 0.29 eV for the lone Cu on S2, and the results above are for those forms. A lower form may still have been missed. Zero-point motion and the entropy of vibrations are left out."]}, "run_times": {"this_property": ["Choice of a supercell: 2 s on 16 vCPUs (Intel Xeon).", "r²SCAN+rVV10 single point, 17 runs: from 11 s (9 atoms, 900 k-points) to 3.2 min (54 atoms, 150 k-points) on 16 vCPUs, summing to 24 min.", "r²SCAN+rVV10 relaxation in a fixed cell, 18 runs (54 atoms, 16 k-points): from 17 s (4 steps) to 5.2 min (15 steps) on 16 vCPUs, summing to 22 min.", "Together these used 12 vCPU-hours.", "Its runs, timed or not, include those on the perfect crystal, but not any shared ones behind its elements' energies and its competing phases."]}}